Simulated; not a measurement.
{"formula": "Na2CoCuH6", "space_group": "P-3m1", "property": "orbital make-up of the electronic states", "method": {"name": "r²SCAN, with Löwdin's projections of the states", "program": "our DFT code", "known_error": "In our tests on 61 crystals, our DFT code and VASP agreed within 0.05 eV on a centre and 1 point on a share nine times in ten, but another choice of orbitals often changes a share by 10 to 60% of itself, and typically moves a centre by 0.1 eV, or by 0.3 for an early metal's d and 0.7 for a metal's p."}, "notes": ["Our DFT code projects the states on free atoms' orbitals, made orthogonal by Löwdin's method, and our own script averages over energy, so counts and shares are approximate.", "A shell's centre is the mean energy of the middle 80% of its filled states, over all its element's atoms, and its marks are the means around their 10% and 90% points. Its count includes its share of the bonds, so a formally empty shell has one too.", "Energies are from the valence-band top, and states are counted down to −12 eV. A shell may have gaps between its marks, so its centre is a mean and needn't be a level. Weight in a distant band can pull a mark far out, and the centre too.", "The shares of the highest filled and the lowest empty state are means over any states that are degenerate with them. Those within 0.3 eV can differ, since a flatter band nearby can outweigh that state.", "The rest of the states lies in shells that aren't named, such as most elements' outer s, or in no orbital, as between the atoms. Most metals' empty p shells aren't projected on, so their neighbours' counts and shares take in part of that weight."], "values": {"filled_shells": {"Co 3d": {"electrons_per_atom": 8.0, "centre_eV": -1.8, "lower_mark_eV": -4.7, "upper_mark_eV": -0.6}, "Cu 3d": {"electrons_per_atom": 9.8, "centre_eV": -1.93, "lower_mark_eV": -4.2, "upper_mark_eV": -0.6}, "H 1s": {"electrons_per_atom": 1.3, "centre_eV": -4.49, "lower_mark_eV": -7.2, "upper_mark_eV": -2.1}}, "shares_within_0.3_eV_of_the_valence_band_top_percent": {"Cu 3d": 51, "H 1s": 40, "Co 3d": 6, "the rest": 3}, "shares_within_0.3_eV_of_the_conduction_band_bottom_percent": {"Co 3d": 45, "H 1s": 25, "Cu 3d": 1, "the rest": 29}, "shares_of_the_highest_filled_state_percent": {"Cu 3d": 50, "H 1s": 47, "the rest": 3}, "shares_of_the_lowest_empty_state_percent": {"Co 3d": 48, "H 1s": 23, "the rest": 29}}, "structure": {"cell": {"a": 4.999, "c": 4.649}, "sites": [["Na", "2d", "1/3", "2/3", 0.1898], ["Co", "1a", 0, 0, 0], ["Cu", "1b", 0, 0, 0.5], ["H", "6i", 0.1431, 0.8569, 0.7972]], "relaxed_in": "r²SCAN", "starting_structure": "a calculated one from the Alexandria database"}, "ground_state": {"method": "r²SCAN", "program": "our DFT code", "energy_above_hull_meV_per_atom": 0, "magnetic_order": "none"}, "notes_on_the_results": {"notes": ["The remaining notes are on the crystal's structure and ground state.", "At its size, the gap in r²SCAN is typically 20 to 40% too narrow, by our tests, and can be under half the real one."]}, "run_times": {"this_property": ["Our DFT code, r²SCAN single point with density of states (10 atoms, 7×7×7 k-mesh, 2,028-point k-mesh for the density of states): 9 s on 16 vCPUs (Intel Xeon)."]}}